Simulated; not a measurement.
{"formula": "CuSO4·3H2O", "space_group": "Cc", "property": "band gap", "method": {"name": "HSE06, without phonons or spin–orbit coupling", "program": "dft", "known_error": "In our tests on nine magnetic oxides of copper, HSE06's gap was always wider than the measured one, by 1.4 eV on average."}, "notes": ["The least direct gap is taken within one spin.", "HSE06's band edges were sought on its k-mesh, at points where the ground state's bands lie at or near their edges, and where its own levels pointed to a narrower gap. So a place that symmetry doesn't fix is usually taken from those bands, and is only rough.", "Excitations within a partly filled d shell can absorb light far below this gap.", "Coordinates of k are in the reciprocal axes of the conventional cell.", "The remaining notes are on the crystal's structure and ground state.", "r²SCAN can choose the wrong magnetic order, or give one to a crystal that really has none."], "caution": "The crystal's structure or ground state is in some doubt; see the notes after the results.", "values": {"band_gap_eV": 4.31, "gap_type": "indirect", "valence_top_at": "zone-boundary point k = (0, 1, 0)", "conduction_bottom_at": "near k = (0.59, 0, −0.48)", "least_direct_gap_eV": 4.37, "least_direct_gap_at": "near k = (0.11, 1, −0.38)", "sizes_of_the_largest_moments_within_atomic_spheres_μB": {"Cu": 0.8}}, "structure": {"cell": {"a": 5.506, "b": 13.119, "c": 7.347, "beta": 96.1}, "sites": [["Cu", "4a", 0, 0.1349, 0], ["H", "4a", 0.0591, 0.3329, 0.5271], ["H", "4a", 0.0843, 0.1028, 0.3506], ["H", "4a", 0.1982, 0.3103, 0.7235], ["H", "4a", 0.2378, 0.1964, 0.2873], ["H", "4a", 0.345, 0.0829, 0.79], ["H", "4a", 0.3808, 0.0295, 0.9841], ["S", "4a", 0.2411, 0.3866, 0.083], ["O", "4a", 0.0227, 0.446, 0.1175], ["O", "4a", 0.1718, 0.1295, 0.2503], ["O", "4a", 0.1785, 0.3049, 0.9487], ["O", "4a", 0.2117, 0.3061, 0.5905], ["O", "4a", 0.3119, 0.0912, 0.9184], ["O", "4a", 0.337, 0.3338, 0.2575], ["O", "4a", 0.4293, 0.4543, 0.0198]], "relaxed_in": "r²SCAN", "starting_structure": "a measured one from the Crystallography Open Database"}, "ground_state": {"method": "r²SCAN", "program": "dft", "energy_above_hull_meV_per_atom": 0, "band_gap_eV": 1.53, "magnetic_order": "ferromagnetic", "kind_of_order_is_decided_in_this_method": false}, "notes_on_the_results": {"notes": ["Both edges belong to the minority spin.", "The remaining notes are on the crystal's structure and ground state.", "The magnetic order is undecided, since the lowest states are too close to rank with confidence.", "The gap depends on the order: in r²SCAN and on the same k-points, another state, with opposed spins and no net moment, has a gap that is 0.16 eV wider."]}, "run_times": {"this_property": ["HSE06 single point with band energies (30 atoms, 36 k-points, bands at 6 k-points, spin-polarised): 2.1 min on 16 vCPUs (AMD EPYC)."]}}